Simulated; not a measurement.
{"formula": "PbGdF5", "space_group": "C2/c", "property": "Mössbauer parameters", "of": {"nucleus": "155Gd"}, "method": {"name": "r²SCAN", "program": "dft", "known_error": "In our tests its isomer shifts missed 17 measured ones by 0.02 mm/s on average, of a range of 0.7."}, "notes": ["The parameters are for atoms at rest. Velocities are for the γ ray of 86.5 keV. The coupling is eQVzz, for the ground level's tabulated quadrupole moment Q of +1270 mb (Stone, IAEA, INDC(NDS)-0833, 2021).", "The isomer shift is against a source in SmPd₃, from the density at the nucleus by a straight line that is fitted to the measured shifts of 17 sites. Thirteen of those sites are in closely related silicides, and none is in an oxide. In our tests on three metals, Vzz was 0.4 to 1.6 times the measured one.", "Spin–orbit coupling is left out, which can move the gradients at and beside Pb and Gd. In our tests it moved some heavy elements' by next to nothing, and Bi's in Bi₂Se₃ by over half.", "The gradients are those of the magnetic state, whose order, uneven filling of the orbitals or slight distortion can give a site a gradient or an asymmetry that the structure's symmetry forbids.", "The remaining notes are on the crystal's structure and ground state.", "Without spin–orbit coupling, the gap in r²SCAN of a halide of Tl or Pb is typically about 10% too narrow.", "With spin–orbit coupling a gap in r²SCAN is usually too narrow, so it needn't be nearer the real one than the gap without.", "r²SCAN can choose the wrong magnetic order, or give one to a crystal that really has none."], "caution": "The crystal's structure or ground state is in some doubt; see the notes after the results.", "values": {"sites": {"Gd": {"isomer_shift_mm_per_s": 0.59, "quadrupole_coupling_mm_per_s": 4.95, "Vzz_1e21_V_per_m2": 11.2, "asymmetry": 0.0, "Vzz_axis": "at 54° to its shortest bond (to F)"}}}, "structure": {"cell": {"a": 4.341, "b": 15.986, "c": 5.815, "beta": 93.09}, "sites": [["Pb", "4e", 0, 0.1786, 0.25], ["Gd", "4e", 0, 0.4243, 0.25], ["F", "4e", 0, 0.8754, 0.25], ["F", "8f", 0.0074, 0.3088, 0.0021], ["F", "8f", 0.2335, 0.4614, 0.601]], "relaxed_in": "r²SCAN", "starting_structure": "a calculated one, made by putting other elements into a structure from the Materials Project or the Crystallography Open Database and relaxing it with the learned potential PET-OMat"}, "ground_state": {"method": "r²SCAN", "program": "dft", "energy_above_hull_meV_per_atom": 10, "magnetic_order": "ferromagnetic", "kind_of_order_is_decided_in_this_method": false}, "notes_on_the_results": {"notes": ["No hyperfine field is given, since in our tests at Eu and Gd its contact part was 3 to 8 times the whole measured field.", "The remaining notes are on the crystal's structure and ground state.", "The magnetic order is undecided, since the lowest states are too close to rank with confidence.", "The gap depends on the order: in r²SCAN and on the same k-points, another state, with opposed spins and no net moment, has a gap that is 0.06 eV wider."]}, "run_times": {"this_property": ["r²SCAN single point with electric field gradients (14 atoms, 216 k-points, spin-polarised): 20 s on 16 vCPUs (AMD EPYC)."]}}